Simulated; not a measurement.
{"formula": "Fe4Ni15As", "space_group": "P4/mmm", "property": "plasma frequency and Fermi velocity", "method": {"name": "r²SCAN", "program": "The DFT code and BoltzTraP2 26.3.1", "known_error": "In our tests on 28 metals, its plasma frequencies missed the measured ones by 13% in the median and were mostly too high, most of all in the magnets Fe and FeSn, at 1.7 and 2.6 times the measured."}, "notes": ["BoltzTraP2 interpolated the bands from 1600 irreducible k-points. The sums over the Fermi surface are at 300 K, without spin–orbit coupling. The plasma frequency is Drude's, unscreened. All electrons are taken to have one mean free path λ, which isn't calculated. Correlations that make electrons heavier are left out.", "These are the figures of the magnetic order that is given, and can change much with that order.", "The remaining notes are on the crystal's structure and ground state.", "r²SCAN puts the magnetic metals Cr, Fe and Co too low in energy beside many of their compounds, so one that has been made can seem unstable, most of all where that element is among its competing phases.", "r²SCAN can give a metal moments that are too large, or that the real one lacks, and can choose the wrong order."], "caution": "The crystal's structure or ground state is in some doubt; see the notes after the results.", "structure": {"cell": {"a": 3.522, "c": 17.649}, "sites": [["Fe", "2g", 0, 0, 0.2027], ["Fe", "2g", 0, 0, 0.4007], ["Ni", "1c", 0.5, 0.5, 0], ["Ni", "2e", 0, 0.5, 0.5], ["Ni", "2h", 0.5, 0.5, 0.2015], ["Ni", "2h", 0.5, 0.5, 0.4006], ["Ni", "4i", 0, 0.5, 0.1032], ["Ni", "4i", 0, 0.5, 0.3014], ["As", "1a", 0, 0, 0]], "relaxed_in": "r²SCAN", "starting_structure": "a calculated one from the Alexandria database"}, "values": {"plasma_frequency_eV": 4.34, "rms_fermi_velocity_1e5_m_per_s": 3.54, "resistivity_times_mean_free_path_1e-16_ohm_m2": 13.1, "lowest_plasma_frequency_eV": 3.5, "highest_plasma_frequency_eV": 4.71, "resistivity_times_mean_free_path_along_best_axis_1e-16_ohm_m2": 11.0, "resistivity_times_mean_free_path_along_worst_axis_1e-16_ohm_m2": 21.1, "spin_polarisation_of_current_percent": 73}, "ground_state": {"method": "r²SCAN", "program": "dft", "energy_above_hull_meV_per_atom": 16, "magnetic_order": "ferromagnetic", "kind_of_order_is_decided_in_this_method": false}, "notes_on_the_results": {"notes": ["The plasma frequency is 4.71 eV in the ab plane and 3.50 along c, with a root mean square of 4.34.", "The resistivity times λ is 11.0 × 10⁻¹⁶ Ω m² in the ab plane and 21.1 along c, with a harmonic mean of 13.1.", "The mean plasma frequency is 4.04 eV for the majority spin and 1.59 eV for the minority spin, which add in squares. In these sums the two spins have 0.15 and 0.49 states per eV and atom, with root-mean-square velocities of 6.86 and 1.47 × 10⁵ m/s. With one relaxation time, the current's spin polarisation is 73%, in favour of the majority spin.", "The remaining notes are on the crystal's structure and ground state.", "The magnetic order is undecided, since the lowest states are too close to rank with confidence."]}, "run_times": {"this_property": ["r²SCAN single point with band energies, 25 runs (20 atoms, 968 k-points, spin-polarised): from 42 s (bands at 132 k-points) to 4.5 min (bands at 157 k-points) on 16 vCPUs, summing to 57 min.", "BoltzTraP2, band interpolation and Boltzmann transport, 5 runs (20 atoms): from 13 s (30 bands, 56 irreducible k-points) to 44 s (35 bands, 1,600 irreducible k-points) on 4 vCPUs (AMD EPYC), summing to 2.0 min.", "Together these used 15 vCPU-hours."]}}